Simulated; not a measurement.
{"formula": "AgAuCl4", "space_group": "C2/c", "property": "point defect", "of": {"defect": "interstitial H"}, "method": {"name": "DD-RSH-CAM supercell at one k-point, with the atoms held where r²SCAN+rVV10 left them after a search in PBEsol, and corrected for its size", "program": "VASP 6.6.1, with our DFT code for the band gap and the permittivities, and pydefect 0.10.1 for the correction"}, "notes": ["Charges from +1 to −3 were calculated, in a supercell of 60 atoms whose images lie 11.8 Å apart. There, at one mean-value k-point, away from Γ, VASP relaxed 20 defect structures with PBEsol, and then, with r²SCAN+rVV10, the best at each charge that the defect held. A relaxation stops, often at its first step in the second functional, once it is predicted to gain under 4 meV more in the first or 8 meV in the second, and that gain is counted. One that runs out of steps may have up to 50 meV left. The size correction (after Kumagai and Oba) uses a static permittivity of 5.8 to 8.4 by axis.", "Only its likeliest places were calculated, so a lower one may have been missed. Only the nearest neighbours are listed, so longer bonds may be left out.", "The remaining notes are on the crystal's structure and ground state.", "r²SCAN+rVV10 puts Cu's and Ag's filled d levels too high, so such a compound's gap is typically 1 to 2 eV too narrow, and can close."], "caution": "Some of these results are doubtful; see the notes after them.", "values": {"host_band_gap_eV": 2.89, "stable_charges": [1, 0, -1], "transition_levels": [{"charges": "+1/0", "above_valence_band_eV": 1.65, "below_conduction_band_eV": 1.24}, {"charges": "0/-1", "above_valence_band_eV": 2.66, "below_conduction_band_eV": 0.23}]}, "structure": {"cell": {"a": 12.405, "b": 4.024, "c": 13.041, "beta": 117.84}, "sites": [["Ag", "4e", 0, 0.4836, 0.25], ["Au", "4a", 0, 0, 0], ["Cl", "8f", 0.1206, 0.016, 0.4087], ["Cl", "8f", 0.1404, 0.3197, 0.6502]], "relaxed_in": "r²SCAN+rVV10", "starting_structure": "a measured one from the Crystallography Open Database"}, "ground_state": {"method": "r²SCAN+rVV10", "program": "our DFT code", "energy_above_hull_meV_per_atom": 0, "magnetic_order": "none"}, "notes_on_the_results": {"notes": ["VASP then ran DD-RSH-CAM on four of the defect's structures and on the perfect cell, with the atoms held. Those are the states that were stable in r²SCAN or might become so, and the hybrid hasn't tested any other charge. The valence-band top is the perfect cell's highest level, moved by r²SCAN's step from its k-point to the true top, and the gap of 2.9 eV is DD-RSH-CAM's by our DFT code. These values leave out spin–orbit coupling, which widens the ground state's gap by 0.03 eV. DD-RSH-CAM's share of exact exchange falls from 100% at short range to 21% at long range, which is the inverse of the crystal's electronic permittivity, and is half way between at 0.4 Å. Where a band edge is made of d levels whose shell isn't full, DD-RSH-CAM's gap can be far too wide: by 1 to 3 eV in the monoxides from MnO to NiO (Liu et al., 2020, J. Phys.: Condens. Matter 32, 015502). In our tests it is 0.7 eV too wide in TiO₂, whose shell is empty, and in LiCoO₂, whose cobalt has no moment, it is 6.5 eV where HSE06 gives 4.2.", "As the Fermi level rises through the gap, the defect's charge goes from +1 to 0, then −1. (+1/0) lies 1.65 eV above the valence-band top and 1.24 eV below the conduction-band bottom. (0/−1) lies 2.66 eV above the valence-band top and 0.23 eV below the conduction-band bottom.", "Counting from the valence-band top, the study from r²SCAN+rVV10's energies, in HSE06's gap of 1.8 eV, has (+1/0) at 0.86 eV; (0/−1) unsettled at 1.75 eV. That puts (+1/0) 0.91 eV below HSE06's conduction-band bottom. That study's energy at a charge of 0 isn't plain r²SCAN's, whose self-interaction tends to spread a carrier. The trapped electron's energy is taken from its orbital, as calculated in the same structure without that carrier. Not all of that study's levels are settled.", "At a charge of +1, it has 2 Cl at 1.52 to 1.58 Å. At a charge of 0, with one unpaired electron and 50% of the atoms' spin on one Au, it has 1 Cl at 1.37 Å. At a charge of −1, it has 1 Cl at 1.48 Å and 1 Au at 1.72 Å.", "At a charge of −1, DD-RSH-CAM leaves a force of 0.8 eV/Å, net of any in the perfect cell, on an atom, so that state might gain up to some tenths of an eV by relaxing. With self-interaction taken out, the study in r²SCAN traps an electron 0.91 eV from the conduction-band bottom, at a charge of 0. Methods can differ by half an eV or more on such a carrier, even on one structure."], "on_the_method": {"known_error": "This sort of defect wasn't checked systematically, but donors' levels deeper than 0.1 eV were 0.4 eV from measured ones on average, and anion vacancies' 0.2 eV."}}, "run_times": {"this_property": ["Our DFT code, r²SCAN DFPT permittivity and Born charges with their ground state (12 atoms, 162 k-points, further k-points of its own for the field's response): 59 s on 16 vCPUs (AMD EPYC).", "Our DFT code, RPA@r²SCAN dielectric matrix at one q-point with its ground state (12 atoms, 3 k-points, 1,201 empty bands, 150 eV screening cutoff): 24 s on 16 vCPUs (Intel Xeon).", "Our DFT code, DD-RSH-CAM single point (12 atoms, 64 k-points): 3.2 min on 16 vCPUs (Intel Xeon).", "Our DFT code, DD-RSH-CAM's screened stand-in single point with band energies (12 atoms, 64 k-points, bands at 1 k-point): 3.1 min on 16 vCPUs (Intel Xeon).", "Our DFT code, r²SCAN single point, 2 runs (12 atoms): 18 s (36 k-points) and 40 s (162 k-points) on 4 vCPUs (AMD EPYC).", "Our DFT code, r²SCAN single point with band energies (12 atoms, 108 k-points, bands at 146 k-points): 13 s on 16 vCPUs (AMD EPYC).", "Our DFT code, r²SCAN single point with band energies (12 atoms, 108 k-points, bands at 5 k-points): 27 s on 4 vCPUs (AMD EPYC).", "Our DFT code, HSE06 single point with band energies (12 atoms, 64 k-points, bands at 1 k-point): 3.6 min on 16 vCPUs (Intel Xeon).", "Our DFT code, r²SCAN single point with band energies (12 atoms, 100 k-points, bands at 4 k-points): 12 s on 4 vCPUs (Intel Xeon).", "Our DFT code, r²SCAN DFPT Γ-point phonons, permittivity and Born charges with their ground state (12 atoms, 162 k-points, further k-points of its own for the field's response): 90 s on 16 vCPUs (Intel Xeon).", "pydefect, finite-size charge corrections, 29 runs: 1 to 3 s each on 4 vCPUs, summing to 66 s.", "Its runs, timed or not, include those on the perfect crystal, and the semilocal search for the defect's structures."]}}